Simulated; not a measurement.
{"formula": "Cs2Ga2O(BO3)2", "space_group": "P2_1/c", "property": "orbital make-up of the electronic states", "method": {"name": "r²SCAN, with Löwdin's projections of the states", "program": "our DFT code", "known_error": "In our tests on 61 crystals, our DFT code and VASP agreed within 0.05 eV on a centre and 1 point on a share nine times in ten, but another choice of orbitals often changes a share by 10 to 60% of itself, and typically moves a centre by 0.1 eV, or by 0.3 for an early metal's d and 0.7 for a metal's p."}, "notes": ["Our DFT code projects the states on free atoms' orbitals, made orthogonal by Löwdin's method, and our own script averages over energy, so counts and shares are approximate.", "A shell's centre is the mean energy of the middle 80% of its filled states, over all its element's atoms, and its marks are the means around their 10% and 90% points. Its count includes its share of the bonds, so a formally empty shell has one too.", "What a shell has below the lowest energy that is counted, as in the 2s bands of N, O and F, is left out, so its count can be short.", "Energies are from the valence-band top, and states are counted down to −12 eV, or −17 for Cs 5p and Ga 4s. A shell may have gaps between its marks, so its centre is a mean and needn't be a level. Weight in a distant band can pull a mark far out, and the centre too.", "The shares of the highest filled and the lowest empty state are means over any states that are degenerate with them. Those within 0.3 eV can differ, since a flatter band nearby can outweigh that state.", "The empty d shell of Cs isn't projected on, so the other atoms' shares take in part of that weight.", "These states are calculated without spin–orbit coupling, which would split Cs 5p.", "The remaining notes are on the crystal's structure and ground state.", "The gap in r²SCAN is typically 20 to 30% too narrow, by our tests."], "caution": "Some of these results are doubtful; see the notes after them.", "structure": {"cell": {"a": 8.83, "b": 8.082, "c": 12.222, "beta": 103.58}, "sites": [["Cs", "4e", 0.0348, 0.1218, 0.1312], ["Cs", "4e", 0.4269, 0.6183, 0.846], ["Ga", "4e", 0.1864, 0.5605, 0.1308], ["Ga", "4e", 0.339, 0.1099, 0.8885], ["B", "4e", 0.1466, 0.1122, 0.4234], ["B", "4e", 0.332, 0.6475, 0.5641], ["O", "4e", 0.0204, 0.013, 0.3783], ["O", "4e", 0.1835, 0.2348, 0.3567], ["O", "4e", 0.203, 0.7223, 0.5876], ["O", "4e", 0.2412, 0.0833, 0.5283], ["O", "4e", 0.3112, 0.0068, 0.0164], ["O", "4e", 0.3114, 0.532, 0.2703], ["O", "4e", 0.4749, 0.7242, 0.5925]], "relaxed_in": "r²SCAN", "starting_structure": "a measured one from the Crystallography Open Database"}, "values": {"filled_shells": {"Cs 5p": {"electrons_per_atom": 5.9, "centre_eV": -6.34, "lower_mark_eV": -6.8, "upper_mark_eV": -5.2}, "Ga 4s": {"electrons_per_atom": 0.5, "centre_eV": -6.02, "lower_mark_eV": -7.2, "upper_mark_eV": -2.6}, "Ga 4p": {"electrons_per_atom": 0.8, "centre_eV": -3.68, "lower_mark_eV": -6.3, "upper_mark_eV": -1.2}, "B 2p": {"electrons_per_atom": 1.1, "centre_eV": -4.07, "lower_mark_eV": -6.4, "upper_mark_eV": -2.6}, "O 2p": {"electrons_per_atom": 5.0, "centre_eV": -2.22, "lower_mark_eV": -5.8, "upper_mark_eV": -0.4}}, "shares_within_0.3_eV_of_the_valence_band_top_percent": {"O 2p": 96, "the rest": 3}, "shares_within_0.3_eV_of_the_conduction_band_bottom_percent": {"Ga 4s": 11, "O 2p": 6, "Ga 4p": 2, "the rest": 81}, "shares_of_the_highest_filled_state_percent": {"O 2p": 97, "the rest": 3}, "shares_of_the_lowest_empty_state_percent": {"Ga 4s": 10, "O 2p": 4, "Ga 4p": 1, "the rest": 84}}, "ground_state": {"method": "r²SCAN", "program": "our DFT code", "energy_above_hull_meV_per_atom": 0, "magnetic_order": "none"}, "notes_on_the_results": {"notes": ["The highest energy at which Cs 5p holds most of the states is −5.82 eV, with no empty range between that and the next filled states.", "The rest of the states lies in shells that aren't named, such as most elements' outer s, or in no orbital, as between the atoms. At the conduction-band bottom it is so large that the named shells are a poor description. Most metals' empty p shells aren't projected on, so their neighbours' counts and shares take in part of that weight."]}, "run_times": {"this_property": ["Our DFT code, r²SCAN single point with density of states (52 atoms, 3×3×3 k-mesh, 245-point k-mesh for the density of states): 2.8 min on 16 vCPUs (AMD EPYC)."]}}